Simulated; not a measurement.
{"property": "adsorption energy", "adsorbate": "SiH3Cl", "adsorbate_name": "chlorosilane", "adsorbate_formula": "H3ClSi", "surface": "bare W(110)", "series": ["Adsorption of the chlorosilanes on bare W(110), changing the number of Cl", "Adsorption of SiH3Cl on the close-packed faces of bare metals, changing the metal", "Adsorption of SiH3Cl on the metals, nitrides and oxides that meet in selective deposition, changing the surface"], "definition": "The energy of the slab with one adsorbate, less those of the relaxed clean slab and the free adsorbate, so that a negative one means binding. It has no zero-point, thermal or spin–orbit term.", "method": "Plane-wave PAW DFT, with a dipole correction and Gaussian smearing of 0.2 eV, extrapolated to none. r²SCAN+rVV10 relaxed the slabs at a cutoff of 570 eV with a Γ-centred 3×3 mesh. rev-vdW-DF2, vdW-DF2 and RPBE each relaxed the lowest structure and its references again, with no search of its own (so a looser form may be lower in it) and with the slab scaled to its own lattice, at 510 eV (570 for vdW-DF2). The free adsorbate is in a box, at Γ with 0.01 eV of smearing. The DFT code's cutoffs are the middle of a smooth edge, and its single points have its search for lower electronic states. The slab's runs have no spin.", "slab": "The slab was cut from the bulk crystal, with 4 atomic layers. The lowest 2 are held at the bulk's places. Its cell has 64 W, and one adsorbate on one side, which is 0.88 per nm².", "search": "The learned potential PET-MAD with D3 and another learned potential proposed poses from 208 starts and 48 further moves. DFT took a few steps in 12 trials, and went on to relax 3. The search was for the whole molecule, and didn't look for its reactions, whose products may lie much lower. Starts were put in contact, so a barrier may lie between the gas and a structure here.", "known_errors": "Against 16 measured energies of NH₃ and small organic molecules on Cu, Ag, Au and Pt, r²SCAN+rVV10 failed our check. It missed them by 0.22 eV on average (31% of their mean), always binding too strongly, and changes between like cases by 0.22 eV (42%). The other methods' errors in the energies were 11% in rev-vdW-DF2, 34% in vdW-DF2 and 55% in RPBE (4 cases). None of those adsorbates had Cl or Si. Against the RPA on its own structures, on Cu, Ru, Mo and TiN, r²SCAN+rVV10 bound molecules more strongly by 0.42 eV on average (44%, in 38 cases), and atoms and radicals by 0.45 eV (12%, in 17). rev-vdW-DF2 did so by 21% and 13%. In 70 random cases, two searches that were at least as thorough as this one differed by over 0.05 eV in five (by up to 1.2 eV, or about 50%), and in a sixth only one of them found a minimum with the molecule whole. So a lower structure is missed in a few per cent or more. In 25 cases, 1.3 to 2 times the area moved the energy by 0.02 eV on average (1%), and 0.19 at most. On ten metallic faces two more held layers moved CO's and O's energies by 0.06 eV on average (2%), and by 0.13 at most.", "adsorption_energy_eV": {"r²SCAN+rVV10": -3.19, "rev-vdW-DF2": -2.74, "vdW-DF2": -1.47, "RPBE": -2.15}, "agreement": "The 4 functionals agree on the sign. They span 1.72 eV, or 54% of r²SCAN+rVV10's value.", "lower_product_from_another_start": {"about": "So in r²SCAN+rVV10 the whole adsorbate is at best metastable. The barrier to this wasn't calculated and may be high, and other products may lie lower.", "binding": "It is split into SiH3 (bonded to the surface's W) and Cl (bonded to the surface's W). Within the adsorbate 1 Si–Cl bond opened.", "energy_from_the_same_zero_eV": {"r²SCAN+rVV10": -3.88, "rev-vdW-DF2": -3.41, "vdW-DF2": -2.23, "RPBE": -2.55}}, "log10_of_the_desorption_rate_per_s": {"about": "Only an estimate, which takes the binding energy for the barrier. Its prefactor of 1e15 per second is assumed, and could be off by two or three powers of ten. Each 0.1 eV of error in the energy is about another, and r²SCAN+rVV10 mostly binds too strongly, so the true rate is probably higher, and may lie outside the range. A reaction may come first.", "150 °C": {"r²SCAN+rVV10": -23, "range_over_the_functionals": [-23, -3]}, "300 °C": {"r²SCAN+rVV10": -13, "range_over_the_functionals": [-13, 2]}}, "in_r²SCAN+rVV10": {"geometry": {"about": "A bond here is a distance within 0.4 Å of the sum of two covalent radii, or 0.3 Å with H.", "binding": "Its Si is bonded to 3 W of the surface; 3 of its H are each bonded to 1 W of the surface.", "bonds_to_the_surface": {"adsorbate Si (which had bonds to 1 Cl and 3 H) to surface W": {"ang": [2.5, 2.5, 2.58], "bond_index_ICOBI": [0.42, 0.42, 0.3]}, "adsorbate H (which had bonds to 1 Si) to surface W": {"ang": [1.81, 1.81, 1.84], "bond_index_ICOBI": [0.34, 0.34, 0.34]}}, "height_of_its_lowest_Si_over_the_outermost_W_ang": 1.87, "its_most_changed_bonds_free_and_adsorbed_ang": {"Si–H": [[1.477, 1.736], [1.477, 1.734], [1.477, 1.733]], "Si–Cl": [[2.053, 2.048]]}, "largest_move_in_the_slab_but_for_H_ang": {"W": 0.1}, "shortest_distance_to_its_periodic_images_ang": 8.33}, "parts_of_the_energy_eV": {"straining_the_slab": 0.18, "straining_the_adsorbate": 2.65, "joining_the_two_in_those_shapes": -6.02}, "rVV10's_term_within_the_whole_eV": -0.35, "bader_charges_e": {"net_on_the_adsorbate's_atoms": -0.77, "at_its_closest_bonds_before_and_after": {"adsorbate Si (which had bonds to 1 Cl and 3 H)": [2.85, 1.64], "adsorbate H (which had bonds to 1 Si)": [-0.68, -0.55], "surface W": [-0.06, 0.17]}}, "dipole_of_the_free_adsorbate_debye": 1.23, "work_function_clean_and_covered_eV": [4.99, 5.0], "d_band_centre_of_the_clean_site_from_the_fermi_level_eV": {"W": 0.0}, "vibrations": {"about": "Harmonic and unscaled. The slab is fixed. Modes against the surface are rough, and those under 100 cm⁻¹ aren't listed.", "free_per_cm": [2257, 2256, 2244, 952, 952, 946, 660, 660, 545], "adsorbed_per_cm": [1677, 1669, 1554, 1053, 1003, 974, 598, 575, 361, 357, 273, 238, 222], "change_of_zero_point_energy_on_adsorption_eV": -0.05}, "other_relaxed_structures": [{"binding": "Its Si is bonded to 4 W of the surface; 2 of its H are each bonded to 1 W of the surface; its Cl is bonded to 1 W of the surface.", "closest_bonds": ["adsorbate Si (which had bonds to 1 Cl and 3 H) to surface W, 2.50 Å", "adsorbate Si (which had bonds to 1 Cl and 3 H) to surface W, 2.50 Å"], "energy_from_the_same_zero_eV": -3.1}], "structure": {"about": "In Å, from the slab's nearest atom, with z along the outward normal.", "cell_ang": [[10.951, 0.0, 0.0], [-3.65, 10.325, 0.0], [0.0, 0.0, 24.0]], "adsorbate": ["Si 1.33 1.04 1.84", "H 0.12 -0.21 1.79", "H 2.10 2.59 1.79", "H 2.74 0.04 1.87", "Cl 1.13 1.18 3.87"], "nearest_atoms_of_the_slab": ["W 0.00 0.00 0.00", "W 1.87 2.64 0.00", "W 2.83 -0.02 0.03", "W 0.96 -2.58 -0.06", "W 4.62 2.60 -0.06", "W -0.89 2.61 -0.02", "W 3.69 -2.58 -0.03", "W 5.53 0.02 -0.03", "W 0.93 5.20 -0.04", "W -2.73 0.03 -0.04", "W -1.79 -2.57 -0.06", "W 3.69 5.19 -0.06"]}}, "as_the_other_functionals_relaxed_it": {"rev-vdW-DF2": {"lattice_longer_by_percent": 0.3, "bond_from_its_Si_to_W_ang": 2.51}, "vdW-DF2": {"lattice_longer_by_percent": 2.7, "bond_from_its_Si_to_W_ang": 2.56}, "RPBE": {"lattice_longer_by_percent": 1.1, "bond_from_its_Si_to_W_ang": 2.52}}, "orbital_levels_from_the_vacuum_eV": {"about": "An empty level within 1.2 eV of the vacuum is left out.", "r²SCAN+rVV10": {"free_adsorbate": {"highest_filled": -8.0}}}, "runs_below": "They are those on the slab with its adsorbate, and any that ran out of memory. The references' had like inputs, and are left out with their warnings. The first steps were stopped after six on purpose, which the DFT code can call a failure.", "run_times": ["relaxations with a learned potential, and not DFT (69 atoms): 22 s on one shared H100.", "search for poses with the learned potential PET-MAD-S 1.6.0 and D3 (69 atoms): 549 s on 16 vCPUs (Intel Xeon).", "r²SCAN+rVV10 first steps from several poses in the DFT code, 3 runs (69 atoms): 1,074 to 1,181 s each on 8 vCPUs (AMD EPYC).", "r²SCAN+rVV10 relaxation (69 atoms): 219 s on 8 vCPUs (AMD EPYC).", "r²SCAN+rVV10 forces at displaced structures, for vibrations, in the DFT code (69 atoms): 2,440 s on 8 vCPUs (AMD EPYC).", "r²SCAN+rVV10 single point, 3 runs (69 atoms): 419 to 504 s each on 8 vCPUs (AMD EPYC, Intel Xeon).", "rev-vdW-DF2 relaxation, 2 runs (69 atoms): 146 to 250 s each on 8 vCPUs (AMD EPYC).", "rev-vdW-DF2 single point, 2 runs (69 atoms): 67 to 75 s each on 8 vCPUs (AMD EPYC).", "vdW-DF2 relaxation, 2 runs (69 atoms): 346 to 730 s each on 8 vCPUs (AMD EPYC, Intel Xeon).", "vdW-DF2 single point, 2 runs (69 atoms): 90 to 93 s each on 8 vCPUs (AMD EPYC).", "RPBE relaxation, 2 runs (69 atoms): 124 to 130 s each on 8 vCPUs (AMD EPYC).", "RPBE single point, 2 runs (69 atoms): 66 to 79 s each on 8 vCPUs (AMD EPYC)."]}